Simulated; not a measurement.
{"formula": "AlSb", "space_group": "F-43m", "property": "barrier to an atom's migration", "of": {"atom": "Sb", "mechanism": "interstitial", "path": "the easiest"}, "method": {"name": "r²SCAN+rVV10 in a supercell, on paths from nudged elastic bands in the learned potential PET-MAD", "program": "The DFT code, with UPET 0.3.1 and ASE 3.30 for the paths", "known_error": "For insulators' own interstitials we have compared only four barriers with measurements, and plain r²SCAN was 0.2 to 0.4 eV too low for F in three fluorites, and 0.06 for Ag in AgBr."}, "notes": ["The barrier is the least energy, above the lowest form of one isolated interstitial, at which the hops that were found join into an endless path. The energy to make the interstitial, its binding to other defects, and zero-point motion are left out.", "The supercell has 54 atoms and repeats every 13.1 Å, with the crystal's lattice held. The supercell is neutral, but its interstitial may pass charge to the crystal's bands, and a real one may be charged.", "The potential's own values and the hops' lengths come from structures that the learned potential PET-MAD relaxed and DFT didn't. The potential was trained on r²SCAN.", "The limiting hop is that of DFT's path, and needn't be the one that sets the potential's own barrier.", "Within one search, any second potential only recalculates the energies, with no atom moved, and its figures aren't given here.", "Fixed settings of the search for hops, unless a run says otherwise: BFGS relaxes the defect's forms to 0.015 eV/Å or for 150 steps, whichever comes first. A band starts with 5 to 9 images between its ends, and has springs of 1 eV/Å² and the improved tangent. FIRE moves it to 0.3 eV/Å or for 25 steps, and then, with its top image climbing and looser limits for the others, to 0.04 eV/Å or for 80 steps. A band that passes a resting place is split there. A top image that hasn't settled is then moved on its own, by BFGS. A hop is given up if its ends relax to other places, if over 0.12 eV/Å is left on its top image, or if an atom jumps over 2.2 Å between images. In a larger cell BFGS relaxes each form and saddle to 0.01 eV/Å or for 110 steps, with a saddle kept from moving along its band. Any band still running 120 minutes into the search is stopped, and so is any relaxation at 180 minutes.", "Fixed settings of DFT's correction of a hop: it takes up to 10 quasi-Newton steps, which start from the potential's force constants and move no atom over 0.2 Å. They end once the next is predicted to change the energy by under 0.02 eV, or 0.06 after the last that is allowed, and that change is added. A saddle whose first forces reach 0.15 eV/Å (rms) is also tested by a step off it.", "The values leave out spin–orbit coupling.", "The remaining notes are on the crystal's structure and ground state.", "The gap in r²SCAN+rVV10 is typically 20 to 30% too narrow, by our tests.", "With spin–orbit coupling a gap in r²SCAN+rVV10 is usually too narrow, so it needn't be nearer the real one than the gap without."], "caution": "Some of these results are doubtful; see the notes after them.", "values": {"barrier_eV": 0.61, "path_crosses_the_crystal": "along ⟨110⟩, or along a like direction in a separate row", "hops_calculated_in_DFT": [{"between": "form C and form C", "atoms_move_by_Å": [1.6, 1.49, 1.48], "saddle_above_the_lowest_form_eV": 0.61}, {"between": "form C and form B", "atoms_move_by_Å": [1.91, 1.48], "saddle_above_the_lowest_form_eV": 0.71}, {"between": "form C and form B", "atoms_move_by_Å": [1.73, 1.48], "saddle_above_the_lowest_form_eV": 0.71}], "energy_above_the_lowest_form_eV": {"form C": 0.0, "form B": 0.66, "form A": 0.94}, "neighbours_of_the_atom_that_moves_farthest": {"at_the_limiting_saddle": "1 Al at 2.49 Å and 3 Sb at 2.86 to 3.32 Å", "nearest_other_atom_there": "Al at 3.01 Å", "nearest_Al_there_had_they_not_moved": "2.12 Å"}, "by_the_learned_potential_alone": {"barrier_without_size_correction_eV": null, "energies_along_the_limiting_hop_without_size_correction_eV": [0.17, 0.27, 0.47, 0.64, 0.48, 0.26, 0.17], "limiting_hop_bows_by_Å": 0.2}}, "structure": {"cell": {"a": 6.159}, "sites": [["Al", "4a", 0, 0, 0], ["Sb", "4c", 0.25, 0.25, 0.25]], "relaxed_in": "r²SCAN+rVV10", "starting_structure": "a measured one from the Crystallography Open Database"}, "ground_state": {"method": "r²SCAN+rVV10", "program": "dft", "energy_above_hull_meV_per_atom": 0, "magnetic_order": "none"}, "notes_on_the_results": {"notes": ["As the potential relaxes it in this supercell, without DFT, the interstitial can rest in several forms. Form A is at (0.25, 0.25, 0.75), with 4 Al at 2.81 Å and 6 Sb at 3.17 Å. Form B, which is 0.16 eV higher, is at (0.13, 0.31, 0.69), with 2 Al at 2.62 to 3.06 Å and 3 Sb at 2.75 to 3.10 Å (1 atom of Al has moved 1.1 Å). Form C, which is 0.17 eV higher, is a pair of Sb atoms 2.75 Å apart, in place of one on a site of Sb. Form D, which is 0.53 eV higher, is at (0.00, 0.00, 0.50), with 4 Sb at 2.89 Å and 6 Al at 3.11 to 3.14 Å.", "As the potential relaxes it, form B has equivalent places 0.6 Å apart, which the search counts as one. No saddle was sought for the step between them, so if the path needs that step, the barrier may be higher.", "The barrier isn't corrected for the strain between the defect and its periodic copies, which is often worth 0.1 eV. The potential's correction, from a cell of 324 atoms (22.6 Å), wasn't applied, since the potential is too far from r²SCAN+rVV10 here.", "The supercell's net moment is 1.0 μB with the interstitial at rest, and 1.0 at the saddle. Each was started from one pattern of spins, and other states of the spins or orbitals, which weren't searched, could shift the barrier.", "On the potential's interstitial and saddle, r²SCAN+rVV10 found forces of 0.15 eV/Å (rms). Relaxing them in r²SCAN+rVV10 moved atoms by up to 0.34 Å. That took 1 step for the interstitial and 3 steps for the saddle.", "Joining hops into one network in all three directions takes 0.71 eV, by a calculation that rests partly on structures which only the potential relaxed.", "The potential's own barrier has no value, since the interstitial's forms shift against each other by 0.16 eV between supercells of 54 and 324 atoms. Taken as they stand, its energies give 0.48 eV in this supercell.", "The search follows a limited number of forms and hops, and can miss a lower path. Of 11 candidate hops, 6 were followed to a saddle."]}, "run_times": {"this_property": ["The learned potential PET-MAD, relaxations and nudged elastic bands for an interstitial's hops (55 atoms, at least 6 paths, minima and saddles relaxed again with 325 atoms): 97 s on 16 vCPUs (Intel Xeon).", "The learned potential PET-MAD, finite-difference Hessian to precondition DFT's steps, 6 runs (55 atoms): 28 to 32 s each on 4 vCPUs (Intel Xeon), summing to 3.0 min.", "r²SCAN+rVV10 single point, 17 runs (55 atoms, 1 k-point, spin-polarised): 61 s to 5.8 min each on 16 vCPUs, summing to 41 min.", "Together these used 12 vCPU-hours."]}}